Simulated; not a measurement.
{"formula": "Si2CN4", "space_group": "Aea2", "property": "a dopant's or impurity's charge states, levels and formation energy", "of": {"defect": "As on Si's site"}, "series": ["Guests on Si's site in Si2CN4 (Aea2)", "As on Si's site in different crystals"], "results": {"r²SCAN": {"method": {"name": "r²SCAN supercell at one k-point, searched from several starting structures in PBEsol, corrected for its size, and set against HSE06's band edges, with the energies of the states that are stable or nearly so from a larger supercell of 168 atoms", "program": "VASP 6.6.1 for the supercells and the alignment of the band edges, and our DFT code for the host's permittivities, gap in HSE06 and competing phases, with our own scripts for the search, the relaxations and the size correction", "known_error": "As it's run here, 16 levels of single donors were 0.12 eV from measured ones on average, or 39% of their mean depth. It gave no value for 4 more, which may be the harder ones. The tests of the method as it's run here weren't blind: the calculation, and our rules for which values count, were refined after results on those cases had been seen, though nothing was fitted to them. With earlier builds and no larger supercell, a blind test missed our pass mark on 20 donors, whose depths were 0.15 eV from measured ones on average (75% of the mean depth). Localised holes have come out as much as 0.8 eV too deep, which for Zn in Ga₂O₃ was 108% of the measured depth. Formation energies were checked only for 8 interstitial 3d metals in Si, and were 0.43 eV (16%) from measured ones on average, and mostly too low.", "formation_energies": "They are VASP's, all raised by 0.02 eV, which is our DFT code's difference from it on single points at a charge of −1, each with its own elements. That is because VASP's PAW files here are lighter."}, "values": {"host_band_gap_in_HSE06_eV": 5.77, "stable_charges": [1, 0, -1], "further_charges_may_be_stable": true, "transition_levels": [{"charges": "+1/0", "rests_on": "the carrier's orbital in the distorted cell without it, which avoids self-interaction", "above_valence_band_eV": 2.47, "below_conduction_band_eV": 3.3}, {"charges": "0/-1", "rests_on": "the carrier's orbital in the distorted cell without it, which avoids self-interaction", "above_valence_band_eV": 2.6, "below_conduction_band_eV": 3.17, "kind": "hole localised at the defect"}], "formation_energy_with_fermi_level_at_valence_band_top_eV": {"+1": -0.08, "0": 2.39, "-1": 4.99}, "formation_energy_with_fermi_level_in_mid_gap_eV": 2.1, "growth_for_these_energies": {"chemical_potentials_from_elements_at_0_K_eV": {"As": 0.0, "Si": -2.98}, "in_equilibrium_with": ["the phases into which the crystal would decompose, in its place", "elemental As", "solid Si₃N₄ from the Materials Project"]}, "unpaired_electrons": {"+1": 0, "0": 1, "-1": 0}}, "bader_charges": {"method": "Bader's partition of r²SCAN's density in our DFT code, on VASP's structures and spins, in units of e. They are usually much smaller than formal charges.", "by_the_cell's_charge": {"+1": {"guest": 2.52, "atom_that_it_replaces": 3.25, "nearest_neighbours": [{"element": "N", "count": 4, "mean_charge": -1.9, "in_the_perfect_crystal": -2.26}]}, "−1": {"guest": 1.58, "atom_that_it_replaces": 3.25, "nearest_neighbours": [{"element": "N", "count": 3, "mean_charge": -2.14, "in_the_perfect_crystal": -2.41}]}, "−3": {"guest": 0.54, "atom_that_it_replaces": 3.25, "nearest_neighbours": [{"element": "N", "count": 2, "mean_charge": -2.17, "in_the_perfect_crystal": -2.41}]}}}, "second_code": {"method": "Our DFT code repeated the stable states in r²SCAN as single points on VASP's structures and spins, with its own PAW files and its own energies of the elements. It then searched each for a lower electronic state, with the spin free and the atoms held. The structures, the band edges, any change in a larger supercell and any hydrogen-like estimate are taken from the first calculation, so those aren't checked. For a localised carrier only the closed shell at its structure was repeated, since its energy is taken from that.", "levels_above_valence_band": {"(+1/0)": {"VASP_eV": 2.47, "dft_eV": 2.52, "difference_as_percent_of_the_gap": 0.8}, "(0/−1)": {"VASP_eV": 2.6, "dft_eV": 2.58, "difference_as_percent_of_the_gap": -0.3}}, "formation_energy_from_the_elements_in_mid_gap": {"VASP_eV": 5.06, "dft_eV": 5.08, "difference_as_percent": 0.3}, "search_by_charge": {"+1": "It found no state more than 0.05 eV lower.", "−1": "It found no state more than 0.05 eV lower.", "−3": "It found no state more than 0.05 eV lower."}}}, "HSE06": {"method": {"name": "HSE06 supercell at one k-point, with the atoms relaxed from where r²SCAN left them after a search in PBEsol, and also from where the other hybrid did, and corrected for its size, with r²SCAN's changes of energy in a larger supercell of 168 atoms", "program": "Our DFT code, after the semilocal runs in VASP 6.6.1, with our own scripts for the search, the relaxations and the size correction", "known_error": "As it's run here, 19 levels of single donors were 0.10 eV from measured ones on average, or 32% of their mean depth. It gave no value for 1 more, which may be the harder ones. The tests of the method as it's run here weren't blind: the calculation, and our rules for which values count, were refined after results on those cases had been seen, though nothing was fitted to them. With an earlier build of VASP, no larger supercell and the atoms held, a blind test missed our pass mark on 20 donors, whose depths were 0.13 eV from measured ones on average (59% of the mean depth). It usually binds a localised hole less deeply than the study in r²SCAN does."}, "values": {"host_band_gap_eV": 5.78, "stable_charges": null, "transition_levels": [{"charges": "+1/-1", "above_valence_band_eV": 2.62, "below_conduction_band_eV": 3.16}, {"charges": "-1/-3", "above_valence_band_eV": null, "below_conduction_band_eV": null}]}}, "DD-RSH-CAM": {"method": {"name": "DD-RSH-CAM supercell at one k-point, with the atoms relaxed from where r²SCAN left them after a search in PBEsol, and also from where the other hybrid did, and corrected for its size, with r²SCAN's changes of energy in a larger supercell of 168 atoms", "program": "Our DFT code, after the semilocal runs in VASP 6.6.1, with our own scripts for the search, the relaxations and the size correction", "known_error": "As it's run here, 20 levels of single donors were 0.15 eV from measured ones on average, or 50% of their mean depth, and mostly too deep. The tests of the method as it's run here weren't blind: the calculation, and our rules for which values count, were refined after results on those cases had been seen, though nothing was fitted to them. With an earlier build of VASP, no larger supercell and the atoms held, a blind test missed our pass mark on 17 donors, whose depths were 0.19 eV from measured ones on average (79% of the mean depth). Localised holes have come out over 1 eV too deep, which for Li in MgO is over 150% of the measured depth."}, "values": {"host_band_gap_eV": 7.46, "stable_charges": null, "transition_levels": [{"charges": "+1/-1", "above_valence_band_eV": 3.7, "below_conduction_band_eV": 3.75}, {"charges": "-1/-3", "above_valence_band_eV": null, "below_conduction_band_eV": null}]}}}, "formation_energy_from_the_elements_in_mid_gap": {"about": "The guest comes from its element at 0 K, and any atom that it replaces returns to its own, so no compound limits their chemical potentials. The Fermi level is in the middle of HSE06's gap, and each method has its own lowest charge there. The elements have r²SCAN's structures and magnetic orders in each method, but for weak moments and moves worth under 0.05 eV, and any change that r²SCAN found in a larger supercell is added in each. Unless it's noted otherwise, the r²SCAN and rev-vdW-DF2 values are VASP's, shifted by our DFT code's difference from it on single points in r²SCAN. The HSE06 value comes from the same code and supercells as its levels, with no dispersion forces. The rev-vdW-DF2 value comes from single points in VASP on r²SCAN's structures and spins, at each charge within 0.5 eV of the lowest in r²SCAN. HSE06's and rev-vdW-DF2's formation energies haven't been checked against measurements.", "r²SCAN": {"program": "VASP, shifted towards our DFT code", "charge": -1, "energy_eV": 5.08}, "HSE06": {"no_value": "It isn't settled in this method."}, "rev-vdW-DF2": {"program": "VASP, shifted towards our DFT code", "charge": -1, "energy_eV": 4.47}, "agreement": {"on_the_sign": "they agree", "spread_eV": 0.61}}, "explaining_quantities": {"about": "These are for the first supercell, and the charges that came out stable, except those whose energy is only an estimate. Each functional relaxes from the last one's structure, and stops once it's predicted to gain under 8 meV more (16 in r²SCAN, after its first step), so distances may be a few hundredths of an Å off its own minimum, or still the last one's. One k-point can split bonds that should be equal, by as much as 6% for a soft centre in a narrow gap, and so a splitting of that size doesn't show a real distortion. A guest's move off its site may be false too. Orbitals are Kohn–Sham ones at the supercell's one k-point, which misses the band edges, and count from that functional's own valence-band top with no correction for the cell's charge, so they aren't transition levels. The nearest atoms needn't all be bonded.", "host_band_edges_on_r²SCAN's_structure_with_the_mean_potentials_aligned": {"r²SCAN": {"valence_band_top_eV": 0.0, "conduction_band_bottom_eV": 4.94}, "HSE06": {"valence_band_top_eV": -0.61, "conduction_band_bottom_eV": 5.17}}, "host_static_permittivity_in_r²SCAN_principal_values": [5.0, 5.1, 8.9], "r²SCAN": {"moments_and_shares": "within VASP's atomic spheres", "nearest_atoms_of_the_replaced_atom_Å": {"N": [1.69, 1.72, 1.73, 1.73]}, "by_charge": {"+1": {"nearest_atoms_Å": {"N": [1.76, 1.77, 1.77, 1.77]}, "guest_off_its_site_Å": 0.05, "largest_move_of_a_host_atom_Å": 0.35, "the_cell's_moment_μB": 0, "highest_filled_orbital": {"eV": -0.09, "percent_on_the_guest": 0}, "lowest_empty_orbital": {"eV": 3.91}}, "0": {"nearest_atoms_Å": {"N": [1.85, 1.86, 1.92, 2.08]}, "guest_off_its_site_Å": 0.29, "largest_move_of_a_host_atom_Å": 1.05, "percent_of_the_trapped_carrier_on_the_guest": 31}, "-1": {"nearest_atoms_Å": {"N": [1.91, 1.93, 1.98, 2.46]}, "guest_off_its_site_Å": 0.43, "largest_move_of_a_host_atom_Å": 1.52, "the_cell's_moment_μB": 0, "highest_filled_orbital": {"eV": 1.13, "percent_on_the_guest": 15}, "lowest_empty_orbital": {"eV": 4.91, "percent_on_the_guest": 27}}, "-3": {"is_settled": false, "nearest_atoms_Å": {"N": [1.92, 1.97], "Si": [2.45], "C": [3.12]}, "guest_off_its_site_Å": 1.1, "largest_move_of_a_host_atom_Å": 2.17, "the_cell's_moment_μB": 0, "highest_filled_orbital": {"eV": 2.44, "percent_on_the_guest": 52}, "lowest_empty_orbital": {"eV": 5.08, "percent_on_the_guest": 2}}}}, "HSE06": {"moments_and_shares": "Hirshfeld's and Voronoi's, in our DFT code", "nearest_atoms_of_the_replaced_atom_Å": {"N": [1.69, 1.72, 1.73, 1.73]}, "by_charge": {"+1": {"is_settled": false, "nearest_atoms_Å": {"N": [1.74, 1.77, 1.77, 1.77]}, "guest_off_its_site_Å": 0.04, "largest_move_of_a_host_atom_Å": 0.3, "the_cell's_moment_μB": 0, "highest_filled_orbital": {"eV": -0.1, "percent_on_the_guest": 0}, "lowest_empty_orbital": {"eV": 5.04, "percent_on_the_guest": 20}}, "-1": {"is_settled": false, "nearest_atoms_Å": {"N": [1.91, 1.92, 1.95, 2.52]}, "guest_off_its_site_Å": 0.4, "largest_move_of_a_host_atom_Å": 1.56, "the_cell's_moment_μB": 0, "highest_filled_orbital": {"eV": 1.22, "percent_on_the_guest": 15}, "lowest_empty_orbital": {"eV": 5.79, "percent_on_the_guest": 17}}, "-3": {"is_settled": false, "nearest_atoms_Å": {"N": [1.91, 1.95], "Si": [2.43, 3.09]}, "guest_off_its_site_Å": 1.08, "largest_move_of_a_host_atom_Å": 2.16, "the_cell's_moment_μB": 0, "highest_filled_orbital": {"eV": 2.65, "percent_on_the_guest": 48}, "lowest_empty_orbital": {"eV": 5.96, "percent_on_the_guest": 1}}}}, "DD-RSH-CAM": {"moments_and_shares": "Hirshfeld's and Voronoi's, in our DFT code", "nearest_atoms_of_the_replaced_atom_Å": {"N": [1.69, 1.72, 1.73, 1.73]}, "by_charge": {"+1": {"is_settled": false, "nearest_atoms_Å": {"N": [1.73, 1.75, 1.75, 1.76]}, "guest_off_its_site_Å": 0.02, "largest_move_of_a_host_atom_Å": 0.24, "the_cell's_moment_μB": 0, "highest_filled_orbital": {"eV": -0.1, "percent_on_the_guest": 0}, "lowest_empty_orbital": {"eV": 6.98, "percent_on_the_guest": 17}}, "-1": {"is_settled": false, "nearest_atoms_Å": {"N": [1.88, 1.88, 1.89, 2.83]}, "guest_off_its_site_Å": 0.3, "largest_move_of_a_host_atom_Å": 1.81, "the_cell's_moment_μB": 0, "highest_filled_orbital": {"eV": 1.39, "percent_on_the_guest": 10}, "lowest_empty_orbital": {"eV": 7.44, "percent_on_the_guest": 16}}, "-3": {"is_settled": false, "nearest_atoms_Å": {"N": [1.9, 1.94], "Si": [2.43, 3.07]}, "guest_off_its_site_Å": 1.02, "largest_move_of_a_host_atom_Å": 2.2, "the_cell's_moment_μB": 0, "highest_filled_orbital": {"eV": 2.98, "percent_on_the_guest": 50}, "lowest_empty_orbital": {"eV": 7.63, "percent_on_the_guest": 1}}}}}, "structure": {"host": {"relaxed_in": "r²SCAN", "relaxed_by": "our DFT code", "cell": {"a": 5.467, "b": 13.926, "c": 4.85}, "sites": [["Si", "8b", 0.097, 0.2023, 0], ["C", "4a", 0, 0, 0.0491], ["N", "8b", 0.0282, 0.0856, 0.0553], ["N", "8b", 0.1257, 0.228, 0.6543]], "starting_structure": "a calculated one from the Materials Project"}, "defect_in_r²SCAN": {"supercell_vectors_Å": [[10.935, 0.0, 0.0], [5.467, -6.963, -7.274], [5.467, 6.963, -7.274]], "the_16_nearest_atoms_from_the_guest_by_charge_Å": {"+1": [["N", -0.5, -1.59, 0.56], ["N", 0.16, 0.32, -1.73], ["N", -1.2, 1.08, 0.74], ["N", 1.58, 0.33, 0.73], ["C", -0.53, -2.78, 0.25], ["Si", 1.72, 0.01, 2.45], ["Si", -1.03, 1.39, 2.45], ["Si", -1.05, 1.38, -2.46], ["Si", 1.74, -0.01, -2.46], ["Si", -2.74, 1.4, -0.03], ["Si", 2.77, 1.37, -0.04], ["N", 0.18, 0.38, 3.15], ["N", -2.55, 1.02, -1.7], ["N", 2.04, -1.61, -2.1], ["N", 2.91, 1.0, -1.71], ["N", -0.58, 2.95, -2.13]], "0": [["N", -1.15, 1.22, 0.78], ["N", 1.6, 0.54, 0.77], ["N", 0.27, 0.82, -1.71], ["N", -0.31, -1.59, 1.3], ["C", -0.44, -2.69, 0.78], ["Si", 1.74, 0.31, -2.44], ["Si", 1.76, 0.23, 2.47], ["Si", -0.97, 1.57, 2.45], ["Si", -2.66, 1.59, 0.02], ["Si", -1.02, 1.68, -2.43], ["N", 1.94, -1.34, -2.09], ["Si", 2.77, 1.57, 0.0], ["N", -2.5, 1.24, -1.66], ["N", 0.25, 0.63, 3.21], ["N", 2.98, 1.22, -1.67], ["N", -0.56, -3.77, 0.24]], "-1": [["N", -1.11, 1.31, 0.82], ["N", 1.63, 0.63, 0.82], ["N", 0.31, 1.0, -1.67], ["N", -0.31, -1.65, 1.79], ["C", -0.44, -2.65, 1.14], ["Si", 1.75, 0.47, -2.39], ["N", 1.95, -1.2, -2.06], ["Si", 1.79, 0.35, 2.51], ["Si", -2.61, 1.71, 0.07], ["Si", -0.93, 1.68, 2.48], ["Si", -0.97, 1.83, -2.38], ["N", -2.46, 1.37, -1.61], ["Si", 2.79, 1.67, 0.06], ["N", 0.3, 0.78, 3.27], ["N", -0.57, -3.6, 0.35], ["N", 3.02, 1.34, -1.62]], "-3, not settled": [["N", -0.36, 1.14, -1.5], ["N", 1.05, 1.23, 1.13], ["Si", 1.2, 0.67, -2.03], ["C", -1.15, -2.41, 1.61], ["Si", 2.22, 2.17, 0.35], ["Si", 1.11, 0.92, 2.78], ["N", -1.84, 2.28, 1.16], ["N", 2.38, 1.78, -1.31], ["N", 2.01, -0.86, -2.41], ["N", -1.05, -1.72, 2.57], ["Si", -1.58, 2.17, -2.01], ["N", -1.26, -3.09, 0.53], ["C", 1.92, -2.03, -2.11], ["N", 1.66, -0.66, 3.16], ["N", -0.39, 1.28, 3.55], ["N", -3.12, 1.85, -1.3]]}}}, "notes": {"on all the methods": ["Charges from +1 to −3 were calculated, in a supercell of 84 atoms whose images lie 10.9 Å apart. There, at one mean-value k-point, away from Γ, VASP relaxed 89 defect structures with PBEsol, and then, with r²SCAN, the best at each charge that the defect held. A relaxation stops, often at its first step in the second functional, once it is predicted to gain under 4 meV more in the first or 8 meV in the second (16 after its first step), and that gain is counted. One that runs out of steps may have up to 50 meV left. The size correction (after Kumagai and Oba) uses a static permittivity of 5.0 to 8.9 by axis. Of the structures in PBEsol, 52 began from random distortions, at charges of +1, 0, −1, −2 and −3. Where PBEsol left other forms near the best there, the lowest few were relaxed in r²SCAN too. Last, eight in PBEsol began from the best structure of a nearby charge. That stage found no clearly lower state that is counted. Since the first supercell's size can decide between close structures, two more of them, at charges of −1 and −2, were relaxed in r²SCAN in a larger one too. No clearly lower state came of that.", "Only the nearest neighbours are listed, so longer bonds may be left out.", "Every value leaves out spin–orbit coupling, which in r²SCAN hardly changes the host's gap.", "The host was relaxed with its symmetry kept. On a coarser k-mesh that both codes took, VASP's gap with the supercell's PAW files differs from our DFT code's in HSE06 by +0.001 eV (+0.0%), and in DD-RSH-CAM by +0.026 eV (+0.4%).", "DD-RSH-CAM's share of exact exchange comes from the electronic permittivity in r²SCAN, and wasn't made self-consistent. Fitted to the screening in the random-phase approximation on r²SCAN's bands, its inverse range is 1.31 Å⁻¹.", "The search can still miss a lower structure. In 91 settled defects of a random sample, twelve further random starting structures at each charge that they held lowered the least energy at some Fermi level by over 0.1 eV in 11, in r²SCAN's first supercell. The median of those falls was 0.4 eV (17% of the gap), and the largest 1.9 eV. Counting unstable charges too, 27 of 424 states fell by over 0.1 eV. This record's values include no such further random structures.", "To scale any error here, 0.1 eV is 1.7% of this crystal's gap in HSE06. The tests and other runs of ours that the methods' notes cite mostly used earlier builds of the programs."], "on r²SCAN": ["Aligned by the mean electrostatic potential, HSE06's valence-band top lies 0.61 eV below r²SCAN's, and its conduction-band bottom 0.23 eV above r²SCAN's, whose gap is 4.94 eV with the supercell's settings. Unless it is said below, a deep level stays put while those edges move, so its depth changes by that edge's shift.", "With r²SCAN, VASP also relaxed the states that are stable or nearly so in a larger supercell, of 168 atoms whose images lie 13.9 Å apart, and corrected them likewise. That changed their energies by +0.04 eV at +1, +0.04 eV at 0, +0.01 eV at 0 with the hole trapped, +0.04 eV at −1, +0.16 eV at −2 and +0.13 eV at −3. The results include those changes, while the structures and the relaxation that follows a capture are the first cell's. Any other charge takes the change of the nearest one that was repeated without a trapped carrier. Counting from the valence-band top, the first cell alone gave (+1/0) at 2.51 eV; (0/−1) at 2.56 eV; (−1/−2) at 5.17 eV; (−2/−3) at 5.22 eV. Not all of that is settled.", "At the level (0/−1) the hole is localised on and around one As (one with 3 N neighbours). Its energy is taken from the orbital that it empties, in the distorted cell with that orbital filled, since r²SCAN would spread it out, and moves with the valence-band top from r²SCAN to HSE06.", "At a charge of +1, it has 4 N at 1.77 Å, where Si had 4 N at 1.69 to 1.73 Å. At a charge of −1, it has 3 N at 1.91 to 1.98 Å, where Si had 4 N at 1.69 to 1.73 Å (of which 1 N is now 2.46 Å away), and lies 0.4 Å off the site, and one N atom has moved 1.5 Å away from the defect's site. At a charge of −3, it has 2 N at 1.92 to 1.97 Å, where Si had 4 N at 1.69 to 1.73 Å (of which 2 N are now 3.16 to 3.27 Å away), and lies 1.1 Å off the site, and one N atom has moved 2.2 Å away from the defect's site. At a charge of 0 the defect has the localised hole. 31% of its orbital is on one As, with 46% in all on three N nearby. The As's 3 bonds to N, of 1.91 to 1.98 Å, shorten by 0.06 Å. Of the atoms that hold it, two N close from 4.41 to 3.90 Å. Another bond of 2.46 Å, between one As and one N, shortens by 0.38 Å.", "By these energies the crystal can't form from N₂ at 1000 K and 1 bar (−1.03 eV for N), so, of the growths that its competing phases allow, the one that needs the least of that gas is taken, whether or not it is the best. These energies put the crystal 82 meV per atom above its competing phases of other formulas, so it is taken as level with them, which narrows the chemical potentials' range or fixes them.", "The following capture's numbers are only for information, and aren't settled, since the carrier is loosely trapped, and in an earlier test in GaN such a one's emission came out 0.8 eV too low, or 23% of its gap. At a charge of 0 the defect can capture an electron from the conduction-band bottom, which frees 3.17 eV. The atoms then move, by 2.6 amu^½ Å in mass-weighted distance, and give 1.19 eV to phonons, so the emission peaks at 1.98 eV. Of that relaxation, 0.25 eV is the correction for the cell's size, mostly for the ions' polarisation beyond it. The motion and its forces are only those within the cell. By the forces that set off that motion, the phonons' mean energy is 91 meV, and so the Huang–Rhys factor is 13. That makes the band 0.77 eV wide at half its height in the cold, and 0.80 eV at 300 K. The two states' parabolas cross 0.82 eV up, which is the classical barrier to capture without light. Any error in HSE06's gap passes into these energies.", "At a charge of −3, but for the move of the conduction-band bottom to HSE06's, electrons are bound hardly more deeply than in the perfect crystal, if at all, and may lie on the host. So that charge isn't counted. By this method a hole also traps itself in the perfect crystal, by 0.30 eV, so no more than the rest of its depth binds it to the defect. Whether a charge more negative than −1 is stable isn't known, since that turns on an energy that this method can't give.", "These numbers aren't settled, and are only for information. With the Fermi level at the valence-band top, the formation energy came out at 10.27 eV at a charge of −2 and 15.47 eV at −3. Counted from the valence-band top, the runs put the level (−1/−3) at 5.24 eV.", "With the Fermi level less than 0.08 eV above the valence-band top, or less than 0.78 eV below the conduction-band bottom, its energy is below zero, so it would form until it had pushed the Fermi level back. No growth is in equilibrium with so unstable a crystal. ", "In GaN, two holes that spread as far over their neighbours as this one still came out about 0.2 eV too deep, or 6% of its gap, in the larger supercell. The charge 0 is stable by only 0.06 eV, which is within this method's error, so it may not be stable at all. HSE06 often makes so wide a gap too narrow, by a few tenths of an eV or, in the widest, by over 2 eV, so levels may lie further from one edge or both than is given, and one just inside the true gap may be missed. The edges' error also passes into the formation energies of charged states, and of those with a shallow or localised carrier.", "The chemical potentials rest on energies at 0 K in r²SCAN, by our DFT code, of the elements, the host and any competing phases, each relaxed within its symmetry and searched for lower magnetic states in small cells. Those phases were picked from lists of known and predicted crystals by earlier calculations and learned potentials' estimates, so one may have been missed. Unmeasured cells that seem to be only the host with a little of the guest weren't counted."], "on HSE06": ["Our DFT code then relaxed the perfect cell and seven of the defect's structures in HSE06, on the same lattice. The perfect cell's atoms moved by up to 0.01 Å, which gained 0.07 eV, and the defect's structures were given the same moves beforehand. The valence-band top and the gap of 5.78 eV are HSE06's by our DFT code for the crystal's own cell, whose atoms were relaxed likewise, but on a k-mesh and with its symmetry kept. That widened the gap by 0.01 eV.", "The study in r²SCAN has these doubts. At a charge of −3, but for the move of the conduction-band bottom to HSE06's, electrons are bound hardly more deeply than in the perfect crystal, if at all, and may lie on the host. So that charge isn't counted. By this method a hole also traps itself in the perfect crystal, by 0.30 eV, so no more than the rest of its depth binds it to the defect. Whether a charge more negative than −1 is stable isn't known, since that turns on an energy that this method can't give. The hybrid started only from its structures and what those became in the other hybrid, so a level beside a charge of −3 isn't settled here either.", "At each structure's end our DFT code searched for a lower electronic state, with the net spin free. The atoms were held in that search, so it can miss a state that is lower only once they have moved. For the states that count it found none more than 0.03 eV lower.", "At a charge of −1 the defect was also relaxed from the structure and spin that it has in DD-RSH-CAM, which gave no clearly lower state that it holds tightly.", "With r²SCAN, VASP also relaxed the states that are stable or nearly so in a larger supercell, of 168 atoms whose images lie 13.9 Å apart, and corrected them likewise. That changed their energies by +0.04 eV at +1, +0.01 eV at 0, +0.04 eV at −1, +0.16 eV at −2 and +0.13 eV at −3. HSE06 wasn't run in that cell, and its energies at those charges are given the same changes. Any other charge takes the change of the nearest one that was repeated without a trapped carrier. Where its own hole is spread and not trapped, that state takes the change of the one without it.", "As the Fermi level rises through the gap, the defect's charge seems to go from +1 to −1, then −3. (+1/−1) lies 2.62 eV above the valence-band top and 3.16 eV below the conduction-band bottom. It takes more than one electron at once (negative U), and there the charge 0 lies 0.29 eV higher. (−1/−3) isn't settled, and came out 5.26 eV above the valence-band top and 0.52 eV below the conduction-band bottom. It takes more than one electron at once (negative U), and there the charge −2 lies 0.11 eV higher.", "Counting from the valence-band top, the study from r²SCAN's energies, in HSE06's gap of 5.77 eV on r²SCAN's structure, has (+1/0) at 2.47 eV; (0/−1) at 2.60 eV; (−1/−3) at 5.24 eV. That study's energy at a charge of 0 isn't plain r²SCAN's, whose self-interaction tends to spread a carrier. The trapped hole's energy is taken from its orbital, as calculated in the same structure without that carrier. Not all of that study's levels are settled.", "At a charge of +1, it has 4 N at 1.76 Å, where Si had 4 N at 1.69 to 1.73 Å. At a charge of −1, it has 3 N at 1.91 to 1.95 Å, where Si had 4 N at 1.69 to 1.73 Å (of which 1 N is now 2.52 Å away), and lies 0.4 Å off the site, and one N atom has moved 1.6 Å away from the defect's site. At a charge of −3, it has 2 N at 1.91 to 1.95 Å, where Si had 4 N at 1.69 to 1.73 Å (of which 2 N are now 3.14 to 3.27 Å away), and lies 1.1 Å off the site, and one N atom has moved 2.2 Å away from the defect's site.", "The defect's own relaxation in HSE06 gained 0.03 eV at +1, 0.03 eV at 0, 0.04 eV at −1, 0.02 eV at −2 and 0.03 eV at −3. With self-interaction taken out, the study in r²SCAN traps a hole 2.60 eV from the valence-band top, at a charge of 0. Methods can differ by half an eV or more on such a carrier, even on one structure.", "The following capture's numbers are only for information, and aren't settled, since one of its two states isn't counted as stable. At a charge of 0 the defect can capture a hole from the valence-band top, which frees 2.91 eV. The atoms then move, by 4.6 amu^½ Å in mass-weighted distance, and give 2.04 eV to phonons, so the emission peaks at 0.87 eV. Of that relaxation, 0.25 eV is the correction for the cell's size, mostly for the ions' polarisation beyond it. The motion and its forces are only those within the cell. By the forces that set off that motion, the phonons' mean energy is 67 meV, and so the Huang–Rhys factor is 30. That makes the band 0.87 eV wide at half its height in the cold, and 0.94 eV at 300 K. The two states' parabolas cross 0.09 eV up, which is the classical barrier to capture without light. Any error in HSE06's gap passes into these energies. This capture is at the level (+1/0), 2.91 eV above the valence-band top and 2.87 eV below the conduction-band bottom. That isn't among the levels above, since the state at a charge of 0 misses being stable by 0.29 eV where it comes nearest. In that state, with one unpaired electron and 68% of the atoms' spin on one As and two N, it has 4 N at 1.84 to 2.03 Å, where Si had 4 N at 1.69 to 1.73 Å, and lies 0.3 Å off the site, and one N atom has moved 1.0 Å off its site.", "HSE06 often makes so wide a gap too narrow, by a few tenths of an eV or, in the widest, by over 2 eV, so levels may lie further from one edge or both than is given, and one just inside the true gap may be missed."], "on DD-RSH-CAM": ["Our DFT code then relaxed the perfect cell and seven of the defect's structures in DD-RSH-CAM, on the same lattice. The perfect cell's atoms moved by up to 0.05 Å, which gained 0.36 eV, and the defect's structures were given the same moves beforehand. The valence-band top and the gap of 7.46 eV are DD-RSH-CAM's by our DFT code for the crystal's own cell, whose atoms were relaxed likewise, but on a k-mesh and with its symmetry kept. That widened the gap by 0.04 eV. DD-RSH-CAM's share of exact exchange falls from 100% at short range to 30% at long range, which is the inverse of the crystal's electronic permittivity, and is half way between at 0.4 Å.", "The study in r²SCAN has these doubts. At a charge of −3, but for the move of the conduction-band bottom to HSE06's, electrons are bound hardly more deeply than in the perfect crystal, if at all, and may lie on the host. So that charge isn't counted. By this method a hole also traps itself in the perfect crystal, by 0.30 eV, so no more than the rest of its depth binds it to the defect. Whether a charge more negative than −1 is stable isn't known, since that turns on an energy that this method can't give. The hybrid started only from its structures and what those became in the other hybrid, so a level beside a charge of −3 isn't settled here either.", "At each structure's end our DFT code searched for a lower electronic state, with the net spin free. The atoms were held in that search, so it can miss a state that is lower only once they have moved. For the states that count it found none more than 0.03 eV lower.", "At a charge of −1 the defect was also relaxed from the structure and spin that it has in HSE06, which gave no clearly lower state that it holds tightly.", "With r²SCAN, VASP also relaxed the states that are stable or nearly so in a larger supercell, of 168 atoms whose images lie 13.9 Å apart, and corrected them likewise. That changed their energies by +0.04 eV at +1, +0.01 eV at 0, +0.04 eV at −1, +0.16 eV at −2 and +0.13 eV at −3. DD-RSH-CAM wasn't run in that cell, and its energies at those charges are given the same changes. Any other charge takes the change of the nearest one that was repeated without a trapped carrier. Where its own hole is spread and not trapped, that state takes the change of the one without it.", "As the Fermi level rises through the gap, the defect's charge seems to go from +1 to −1, then −3. (+1/−1) lies 3.70 eV above the valence-band top and 3.75 eV below the conduction-band bottom. It takes more than one electron at once (negative U), and there the charge 0 lies 0.39 eV higher. (−1/−3) isn't settled, and came out 6.29 eV above the valence-band top and 1.17 eV below the conduction-band bottom. It takes more than one electron at once (negative U), and there the charge −2 lies 0.15 eV higher.", "Counting from the valence-band top, the study from r²SCAN's energies, in HSE06's gap of 5.8 eV, has (+1/0) at 2.47 eV; (0/−1) at 2.60 eV; (−1/−3) at 5.24 eV. That puts (+1/0) 3.30 eV, (0/−1) 3.17 eV and (−1/−3) 0.53 eV below HSE06's conduction-band bottom. That study's energy at a charge of 0 isn't plain r²SCAN's, whose self-interaction tends to spread a carrier. The trapped hole's energy is taken from its orbital, as calculated in the same structure without that carrier. Not all of that study's levels are settled.", "At a charge of +1, it has 4 N at 1.73 to 1.76 Å, where Si had 4 N at 1.69 to 1.73 Å. At a charge of −1, it has 3 N at 1.89 Å, where Si had 4 N at 1.69 to 1.73 Å (of which 1 N is now 2.83 Å away), and lies 0.3 Å off the site, and one N atom has moved 1.8 Å away from the defect's site. At a charge of −3, it has 2 N at 1.90 to 1.94 Å, where Si had 4 N at 1.69 to 1.73 Å (of which 2 N are now 3.11 to 3.31 Å away), and lies 1.0 Å off the site, and one N atom has moved 2.2 Å away from the defect's site.", "The defect's own relaxation in DD-RSH-CAM gained 0.06 eV at +1, 0.09 eV at 0, 0.21 eV at −1, 0.12 eV at −2 and 0.16 eV at −3. With self-interaction taken out, the study in r²SCAN traps a hole 2.60 eV from the valence-band top, at a charge of 0. Methods can differ by half an eV or more on such a carrier, even on one structure.", "The following capture's numbers are only for information, and aren't settled, since one of its two states isn't counted as stable. At a charge of 0 the defect can capture a hole from the valence-band top, which frees 4.09 eV. The atoms then move, by 4.2 amu^½ Å in mass-weighted distance, and give 2.20 eV to phonons, so the emission peaks at 1.89 eV. Of that relaxation, 0.26 eV is the correction for the cell's size, mostly for the ions' polarisation beyond it. The motion and its forces are only those within the cell. By the forces that set off that motion, the phonons' mean energy is 76 meV, and so the Huang–Rhys factor is 29. That makes the band 0.96 eV wide at half its height in the cold, and 1.02 eV at 300 K. The two states' parabolas cross 0.41 eV up, which is the classical barrier to capture without light. Any error in DD-RSH-CAM's gap passes into these energies. This capture is at the level (+1/0), 4.09 eV above the valence-band top and 3.37 eV below the conduction-band bottom. That isn't among the levels above, since the state at a charge of 0 misses being stable by 0.39 eV where it comes nearest. In that state, with one unpaired electron and 71% of the atoms' spin on one As and two N, it has 4 N at 1.82 to 2.01 Å, where Si had 4 N at 1.69 to 1.73 Å, and one N atom has moved 0.9 Å off its site."]}, "run_times": ["HSE06 single point, with a search for lower states, in our DFT code, 2 runs (84 atoms): 95 to 262 s each on 8 vCPUs (AMD EPYC).", "HSE06 relaxation, with a search for lower states, in our DFT code, 8 runs (84 atoms): 236 to 2,164 s each on 8 vCPUs (AMD EPYC, Intel Xeon).", "HSE06 band edges of the host in our DFT code (14 atoms): 15 s on 16 vCPUs (AMD EPYC).", "HSE06 relaxation of the host's own cell in our DFT code (14 atoms): 46 s on 8 vCPUs (Intel Xeon).", "HSE06 band edges of the host in our DFT code (14 atoms): 40 s on 8 vCPUs (AMD EPYC).", "DD-RSH-CAM single point, with a search for lower states, in our DFT code, 2 runs (84 atoms): 191 to 283 s each on 8 vCPUs (AMD EPYC).", "DD-RSH-CAM relaxation, with a search for lower states, in our DFT code, 9 runs (84 atoms): 471 to 2,711 s each on 8 vCPUs (AMD EPYC, Intel Xeon).", "DD-RSH-CAM band edges of the host in our DFT code (14 atoms): 22 s on 16 vCPUs (AMD EPYC).", "DD-RSH-CAM relaxation of the host's own cell in our DFT code (14 atoms): 86 s on 8 vCPUs (AMD EPYC).", "DD-RSH-CAM band edges of the host in our DFT code (14 atoms): 120 s on 8 vCPUs (Intel Xeon).", "HSE06 single point of a reference in our DFT code, 2 runs (2 atoms): 13 to 65 s each on 8 vCPUs (AMD EPYC).", "r²SCAN single point, with a search for lower states, in our DFT code, 5 runs (84 atoms): 35 to 59 s each on 8 vCPUs (AMD EPYC).", "r²SCAN single point of a reference in our DFT code, 2 runs (2 atoms): 3 to 7 s each on 8 vCPUs (AMD EPYC).", "G₀W₀ of the host in our DFT code (14 atoms): 20 s on 16 vCPUs (Intel Xeon).", "G₀W₀ of a doped supercell in our DFT code, 2 runs (84 atoms): 120 to 249 s each on 16 vCPUs (Intel Xeon)."]}